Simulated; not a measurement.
{"formula": "K5(CN2)3", "space_group": "Im-3m", "property": "relaxed structure and formation energy", "method": {"name": "r²SCAN", "program": "dft", "known_error": "On compounds other than oxides and halides in our tests, it missed measured formation enthalpies by 0.06 eV per atom and volumes by 1.6% on average. Its competing phases and elements may have used one too. Put on one zero, their energies agreed within 0.13 meV per atom in nine of ten, but about one magnetic run in fifty ended in another state."}, "notes": ["A learned potential took the relaxation's first steps, and DFT finished it. No distortion of lower symmetry was looked for, except any that an order of spins or orbitals brings, so the crystal may be unstable against one.", "The hull is built from a list of measured and predicted phases of these elements, in the same method. Most of those were relaxed by a learned potential and then loosely by DFT, which in a few left the potential's cell as it was.", "The states at the Fermi level are averaged over about 0.1 eV.", "A label such as K1 counts that element's sites, in the structure's order.", "The formation energy is relative to bcc K, graphite and N₂ molecules.", "Our list of phases has no other structure of this formula, so none was compared.", "Without a U, r²SCAN can turn an insulating salt or complex with moments into a metal."], "caution": "Some of these results are doubtful; see the notes after them.", "values": {"formation_energy_eV_per_atom": -0.468, "energy_above_hull_meV_per_atom": 67, "cohesive_energy_eV_per_atom": 4.46, "band_gap_eV": 0.0, "states_at_fermi_level_per_eV_per_atom": 0.82, "unenhanced_sommerfeld_coefficient_mJ_per_K2_per_mol_of_atoms": 1.94, "density_g_per_cm3": 2.08, "volume_Å3_per_atom": 18.0, "magnetic_order": "ferromagnetic", "kind_of_order_is_decided_in_this_method": false, "net_moment_μB_per_formula_unit": 1.0, "dimensions_of_bonding": 3, "is_polar": false, "nearest_neighbours_Å": {"C–N": 1.23, "K–N": 2.75}, "neighbours": {"K1": "6 N at 2.75 Å [KN₆ octahedron]", "K2": "6 N at 2.91 Å [KN₆ octahedron, angles 84 to 96°]", "C": "2 N at 1.23 Å (180° apart)", "N": "1 C at 1.23 Å and 5 K (1 at 2.75 and 4 at 2.91 Å)"}, "shortest_distances_of_other_pairs_Å": {"K–K": 3.45}, "lowest_mixture_of_other_formulas": [{"formula": "K2CN2", "space_group": "C2/m", "share_of_atoms": 0.833, "formation_energy_eV_per_atom": -0.598, "structure_is_from": "the Materials Project"}, {"formula": "KC2N3", "space_group": "P2_1/c", "share_of_atoms": 0.143, "formation_energy_eV_per_atom": -0.256, "structure_is_from": "the Materials Project"}, {"formula": "N2", "space_group": "Pa-3", "share_of_atoms": 0.024, "formation_energy_eV_per_atom": -0.016, "structure_is_from": "the Materials Project"}], "energy_above_that_mixture_meV_per_atom": 67}, "structure": {"cell": {"a": 7.958}, "sites": [["K", "2a", 0, 0, 0], ["K", "8c", 0.25, 0.25, 0.25], ["C", "6b", 0, 0.5, 0.5], ["N", "12e", 0.3451, 0, 0]], "relaxed_in": "r²SCAN", "before_relaxation": {"source": "a calculated one from the Materials Project", "space_group": "Im-3m", "cell": {"a": 8.079}, "sites": [["K", "2a", 0, 0, 0], ["K", "8c", 0.25, 0.25, 0.25], ["C", "6b", 0, 0.5, 0.5], ["N", "12e", 0.3464, 0, 0]]}}, "notes_on_the_results": {"notes": ["The relaxed crystal is itself among the listed phases, one from the Materials Project, and the Materials Project or the COD lists a sample in its space group.", "The magnetic order is undecided, since no order with opposed spins was tried. DFT often gives a metal weak moments that the real one lacks, so this one's may not be real."]}, "run_times": {"relaxation_and_ground_state": ["r²SCAN single point, 6 runs (14 atoms): from 8 s (32 k-points, spin-polarised) to 18 s (6×6×6 k-mesh, spin-polarised, light settings) on 4 vCPUs (AMD EPYC), summing to 74 s.", "r²SCAN relaxation (14 atoms, 6×6×6 k-mesh, spin-polarised, 5 steps): 8 s on 16 vCPUs (AMD EPYC).", "r²SCAN single point with band energies (14 atoms, 7×7×7 k-mesh, bands at 50 k-points, spin-polarised): 12 s on 16 vCPUs (AMD EPYC).", "r²SCAN single point with band energies (14 atoms, 7×7×7 k-mesh, bands at 4 k-points, spin-polarised): 22 s on 4 vCPUs (AMD EPYC).", "Together these used 12 vCPU-minutes."]}}